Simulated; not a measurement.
{"formula": "ZnMoO4", "space_group": "P-1", "property": "the electronic and static permittivities, Born charges and optical vibrations at Γ", "method": {"name": "the dielectric response, starting from the crystal as relaxed in LDA", "program": "our DFT code", "run_in": "LDA", "as_run": ["Our DFT code calculated the response to a field and the vibrations at Γ by perturbation theory in LDA, for the relaxed crystal."], "by_quantity": ["birefringence: LDA, of the electrons alone, at long wavelengths; in size", "refractive index: LDA, of the electrons alone, at long wavelengths"], "in_general": "Perturbation theory gives the electronic permittivity and, except in most magnets, the Born charges. Where it can't take the ground state's functional, another stands in. Harmonic vibrations give the ions' part. Against measurements, r²SCAN's electronic permittivity was typically 5% off (HSE06's 2%), at worst 31% high or 66% low, and the top frequency 3%. Across 120 crystals, r²SCAN's static permittivity was typically 4% off below 20, and 21% above. Our DFT code gives the electrons' response and force constants. A repeat uses VASP. Our own scripts take slopes where runs give only forces or Berry phases, impose symmetry and sum rules, find the modes, and apply Gonze and Lee's formulas."}, "notes": ["Our DFT code calculated the response to a field and the vibrations at Γ by perturbation theory in LDA, for the relaxed crystal."], "structure": {"cell": {"a": 6.934, "b": 8.14, "c": 9.619, "alpha": 95.53, "beta": 108.01, "gamma": 102.25}, "sites": [["Zn", "2i", 0.0321, 0.1136, 0.2901], ["Zn", "2i", 0.253, 0.6956, 0.9088], ["Zn", "2i", 0.468, 0.3024, 0.514], ["Mo", "2i", 0.0225, 0.3001, 0.6221], ["Mo", "2i", 0.307, 0.3852, 0.163], ["Mo", "2i", 0.49, 0.0196, 0.2399], ["O", "2i", 0.0212, 0.1268, 0.7179], ["O", "2i", 0.0458, 0.2703, 0.1426], ["O", "2i", 0.1451, 0.2702, 0.4847], ["O", "2i", 0.155, 0.4892, 0.7483], ["O", "2i", 0.237, 0.6984, 0.4684], ["O", "2i", 0.2782, 0.5485, 0.0625], ["O", "2i", 0.2582, 0.8702, 0.7612], ["O", "2i", 0.3344, 0.8991, 0.0693], ["O", "2i", 0.3438, 0.1451, 0.3156], ["O", "2i", 0.4445, 0.2604, 0.0904], ["O", "2i", 0.4501, 0.4809, 0.3518], ["O", "2i", 0.4579, 0.1255, 0.6421]], "relaxed_in": "LDA", "starting_structure": "a measured one from the Crystallography Open Database"}, "values": {"electronic_permittivity": 3.94, "static_permittivity": 9.1, "refractive_index": 1.984, "birefringence": 0.076, "lowest_optical_vibration_at_Γ_in_cm⁻¹": 48, "highest_vibration_at_Γ_without_the_longitudinal_shift_in_cm⁻¹": 1004, "highest_vibration_at_Γ_with_the_longitudinal_shift_in_cm⁻¹": 1013}, "notes_on_the_results": {"notes": ["Electronic permittivity ε∞, with the ions held: principal values of 3.77, 3.97 and 4.07, with a mean of 3.94. Well below the gap and above the vibrations, the mean gives a refractive index of 1.984, and the birefringence is 0.076.", "Born charges in e, as means over directions, with their range over an element's sites: Zn +2.56 to +3.10, Mo +3.66 to +4.33, O −2.04 to −1.44.", "Static permittivity, with the ions free and the cell held: principal values of 7.74, 9.50 and 10.1, with a mean of 9.11. Of the 5.18 that the ions add to the mean, 0.45 comes from the vibration at 209 cm⁻¹ (kinetic energy 44% O, 42% Zn and 15% Mo). The lowest vibration that adds 0.1 or more is at 69 cm⁻¹ (57% O and 34% Mo), and adds 0.12. The polar vibrations' mean frequency, weighted by what each adds and taken over inverse squares, is 168 cm⁻¹.", "Optical vibrations at Γ, without the longitudinal shift, run from 48 to 1004 cm⁻¹, and number 105. The lowest one's kinetic energy is 50% O, 33% Mo and 18% Zn, and the highest one's 89% O and 11% Mo. With the field that a long polar wave brings, the highest frequency in any direction is 1013 cm⁻¹."]}, "run_times": {"this_calculation": ["Our DFT code, LDA DFPT Γ-point phonons, permittivity and Born charges with their ground state (36 atoms, 24 k-points, further k-points of its own for the field's response): 73 s on 16 vCPUs (AMD EPYC)."]}}